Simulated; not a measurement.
{"formula": "Ca2LaGa3", "space_group": "Cmmm", "property": "electric field gradients and quadrupole couplings", "method": {"name": "r²SCAN", "program": "dft", "known_error": "In our tests on 74 crystals, 83 quadrupole couplings of various elements lay typically 10% from the measured ones, and within 25% four times in five, though small ones can be far off."}, "notes": ["The gradients are for atoms at rest. Vzz is the tensor's principal value of largest size. A coupling is the size of eQVzz/h, for the isotope's tabulated quadrupole moment Q (Stone, IAEA, INDC(NDS)-0833, 2021). A site's number counts its element's sites in the structure's order."], "caution": "Some of these results are doubtful; see the notes after them.", "structure": {"cell": {"a": 5.216, "b": 15.7, "c": 7.393}, "sites": [["Ca", "2a", 0, 0, 0], ["Ca", "2d", 0, 0, 0.5], ["Ca", "4i", 0, 0.3312, 0], ["La", "4j", 0, 0.3402, 0.5], ["Ga", "4l", 0, 0.5, 0.2317], ["Ga", "8n", 0, 0.1667, 0.24]], "relaxed_in": "r²SCAN", "starting_structure": "a calculated one from the Alexandria database"}, "values": {"sites": {"Ca1": {"Vzz_1e21_V_per_m2": 0.8, "asymmetry": 0.06, "isotope": "43Ca", "quadrupole_coupling_size_MHz": 0.79, "highest_NQR_line_MHz": 0.169}, "Ca2": {"Vzz_1e21_V_per_m2": null}, "Ca3": {"Vzz_1e21_V_per_m2": -0.16, "asymmetry": 0.68, "isotope": "43Ca", "quadrupole_coupling_size_MHz": 0.157, "highest_NQR_line_MHz": 0.032}, "La": {"Vzz_1e21_V_per_m2": -2.81, "asymmetry": 0.48, "isotope": "139La", "quadrupole_coupling_size_MHz": 14.0, "highest_NQR_line_MHz": 2.92}, "Ga1": {"Vzz_1e21_V_per_m2": 1.94, "asymmetry": 0.47, "Vzz_axis": "along a", "isotope": "69Ga", "quadrupole_coupling_size_MHz": 8.01, "highest_NQR_line_MHz": 4.15}, "Ga2": {"Vzz_1e21_V_per_m2": 0.61, "asymmetry": 0.93, "Vzz_axis": "at 39° to its shortest bond (to Ca)", "isotope": "69Ga", "quadrupole_coupling_size_MHz": 2.54, "highest_NQR_line_MHz": 1.44}}}, "ground_state": {"method": "r²SCAN", "program": "dft", "energy_above_hull_meV_per_atom": 81, "magnetic_order": "none"}, "notes_on_the_results": {"notes": ["In 10²¹ V/m², Vzz comes out as +0.06 (asymmetry 0.97) at Ca2. That isn't given as a value, since it changes much with the k-points.", "At Ga2, a coarser mesh of k-points changes the gradient by 8%.", "By Löwdin's projections, Ga1's p orbital along the axis of Vzz holds 0.75 electrons, and the two across it 0.76 each on average; Ga2's p orbital along the axis of Vzz holds 0.74 electrons, and the two across it 0.75 each on average. These counts move charge from anions to cations, so they compare only between sites with like neighbours, and to about 0.03 electron. In our tests an imbalance of under 0.2 electron followed the gradient poorly.", "At Ca1, Ca3 and La, a coarser mesh of k-points may change the gradient by up to a quarter, or by 0.04 × 10²¹ V/m² where it is small.", "Where the asymmetry is near 1, Vzz's sign and axis say little."]}, "run_times": {"this_property": ["r²SCAN single point with electric field gradients, 2 runs (12 atoms): 11 s (320 k-points) and 16 s (576 k-points) on 16 vCPUs (AMD EPYC).", "r²SCAN single point (12 atoms, 320 k-points): 17 s on 16 vCPUs (AMD EPYC).", "Together these used 12 vCPU-minutes."]}}